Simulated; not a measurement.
{"formula": "PuSn2", "space_group": "I4_1/amd", "property": "surface energy and work function", "of": {"face": "(0 0 1)", "termination": "Sn, with Pu at 0.32 Å beneath it as cut"}, "method": {"name": "r²SCAN on a slab", "program": "dft", "known_error": "In our r²SCAN tests on four faces of Fe and Ni, work functions were 0.25 to 1.0 eV too low, and Fe's mean surface energy matched measurement; other magnets' are untested."}, "notes": ["The slab was started in the crystal's magnetic order, and no other was tried at the face.", "Its f electrons can settle in other orbitals than the crystal's, which isn't checked directly. In our tests that moved a metal's surface energy by about 0.1 J/m², and made an oxide's far too high.", "The surface stress is rough: in our test on one face of a metal, it went from 0.8 to 1.9 N/m with the mesh and the thickness.", "The moments are sizes, for each element's outermost atoms, however deep those lie. Each is within a sphere whose radius is about 0.4 of its atom's shortest bond, so a change in that bond at the face changes the value by that alone.", "The slab is bare and stoichiometric. A learned potential (PET-OMat) chose its cut and starting positions, from which r²SCAN relaxed it. A reconstruction may have been missed, and no other thickness was tried.", "The values leave out spin–orbit coupling.", "The remaining notes are on the crystal's structure and ground state.", "A partly filled 5f shell has several states in r²SCAN, and a calculation can end in one that is up to 0.1 eV per atom above the lowest, with another gap and another ranking of the magnetic orders. In our tests, r²SCAN's volumes for metals with moments on plutonium ran from 6% too small to 10% too large.", "The ground state's moments on plutonium are the spins alone, without the orbital moments that spin–orbit coupling brings. The real moments on plutonium, and their order, may be quite different, and in many such metals they vanish.", "DFT can miss strong correlation in the 5f bands of plutonium, so the real states at the Fermi level may be quite different.", "r²SCAN can give a metal moments that are too large, or that the real one lacks, and can choose the wrong order."], "caution": "The crystal's structure or ground state is in some doubt; see the notes after the results.", "values": {"surface_energy_J_per_m2": 0.68, "work_function_eV": 3.45, "tensile_surface_stress_averaged_over_directions_N_per_m": 0.1, "outer_atoms_move_out_from_slab_middle_A": {"Sn": -0.16}, "moment_within_spheres_of_topmost_atoms_μB": {"Pu": 5.24}, "their_moment_within_spheres_in_the_crystal_μB": {"Pu": 5.16}}, "structure": {"origin_choice": 2, "cell": {"a": 4.613, "c": 29.579}, "sites": [["Pu", "8e", 0, 0.25, 0.2995], ["Sn", "8e", 0, 0.25, 0.1236], ["Sn", "8e", 0, 0.25, 0.7879]], "relaxed_in": "r²SCAN", "starting_structure": "a calculated one from the Materials Project", "slab": {"atoms": 24, "thickness_A": 14.8, "surface_cell": {"a": 4.59, "b": 9.27, "gamma": 90.0}}}, "ground_state": {"method": "r²SCAN", "program": "dft", "energy_above_hull_meV_per_atom": 10, "magnetic_order": "antiferromagnetic"}, "notes_on_the_results": {"notes": ["The cut breaks 18.8 Pu–Sn (3.45 Å), 9.4 Pu–Pu (3.67 to 3.74 Å) and 9.4 Sn–Sn (3.19 to 3.27 Å) bonds per nm², for the two new faces together.", "Another cut of this face gives 0.68 J/m².", "The remaining notes are on the crystal's structure and ground state.", "In its magnetic order, a distortion strains the crystal by up to 0.5% and shifts atoms by up to 0.03 Å, which is averaged out in the structure that is given."]}, "run_times": {"this_property": ["The learned potential PET-OMat, first guess at the structure, which DFT may not use (24 atoms): 11 s on 4 vCPUs (AMD EPYC).", "The learned potential PET-OMat, screening and relaxations of candidate slabs, 3 runs (at most 96 atoms): from 65 s (1 face) to 2.5 min (9 faces) on 16 vCPUs (AMD EPYC), summing to 4.7 min.", "r²SCAN relaxation in a fixed cell, 2 runs (24 atoms, 32 k-points, spin-polarised, cell with vacuum, 4 steps): 6.5 to 8.2 min each on 16 vCPUs (AMD EPYC).", "r²SCAN relaxation in a fixed cell, 2 runs (48 atoms, 24 k-points, spin-polarised, cell with vacuum, 5 steps): 5.8 to 6.7 h each on 32 vCPUs (AMD EPYC).", "r²SCAN single point, 2 runs (24 atoms, 72 k-points, spin-polarised, cell with vacuum): 6.2 to 7.5 min each on 16 vCPUs (AMD EPYC).", "r²SCAN single point (24 atoms, 360 k-points, spin-polarised): 7.7 min on 32 vCPUs (AMD EPYC).", "r²SCAN relaxation in a fixed cell, with its SCF unconverged, 6 runs (48 atoms, 24 k-points, spin-polarised, cell with vacuum): 44 min to 2.8 h each on 16 vCPUs (AMD EPYC), summing to 8.4 h.", "r²SCAN relaxation in a fixed cell, out of memory, 2 runs (48 atoms, 24 k-points, spin-polarised, cell with vacuum): 7 to 11 s each on 32 vCPUs (AMD EPYC).", "r²SCAN single point, with its SCF unconverged, 4 runs (48 atoms, 48 k-points, spin-polarised, cell with vacuum): 52 to 92 min each on 32 vCPUs (AMD EPYC), summing to 4.9 h.", "r²SCAN single point, out of memory, 2 runs (48 atoms, 48 k-points, spin-polarised, cell with vacuum): 4 to 6 s each on 32 vCPUs (AMD EPYC).", "Together these used 704 vCPU-hours.", "These runs were for 6 cuts of its faces together."]}}